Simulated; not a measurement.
{"formula": "Bi2Sn2O7", "space_group": "Fd-3m", "property": "Bader charges", "method": {"name": "r²SCAN, with Bader's analysis of the density", "program": "our DFT code", "known_error": "In our tests on over 100 crystals, our DFT code's and VASP's mean charges of an element differed by 0.01 e in the median, and by about 0.3 e at most, in perchlorates, where our DFT code's match a calculation with all the electrons."}, "notes": ["A Bader charge is not an oxidation state: in a salt it's usually smaller, and in an alloy it also counts how the atoms share the space.", "Our own script averages the atoms' charges, and gives any maximum of the density on a bond between two like atoms of a non-metal or metalloid to those atoms.", "The values leave out spin–orbit coupling.", "The remaining notes are on the crystal's structure and ground state.", "A real form can lie above another if it is made at high pressure or temperature. DFT can also misrank two forms, as r²SCAN puts rutile above anatase, and hcp Co above bcc.", "With spin–orbit coupling a gap in r²SCAN is usually too narrow, so it needn't be nearer the real one than the gap without."], "caution": "The crystal's structure or ground state is in some doubt; see the notes after the results.", "structure": {"origin_choice": 2, "cell": {"a": 10.625}, "sites": [["Bi", "16c", 0, 0, 0], ["Sn", "16d", 0.5, 0.5, 0.5], ["O", "8a", 0.125, 0.125, 0.125], ["O", "48f", 0.4191, 0.125, 0.125]], "relaxed_in": "r²SCAN", "starting_structure": "a calculated one from the Materials Project"}, "values": {"mean_charges_e": {"Bi": 2.0, "Sn": 2.58, "O": -1.31}, "mean_basin_volumes_Å3": {"Bi": 17.4, "Sn": 10.1, "O": 13.6}}, "ground_state": {"method": "r²SCAN", "program": "our DFT code", "energy_above_hull_meV_per_atom": 22, "magnetic_order": "none"}, "notes_on_the_results": {"notes": ["The remaining notes are on the crystal's structure and ground state.", "The crystal lies 22 meV per atom above another structure of this formula, one from OQMD in space group Cc.", "Without spin–orbit coupling, a wide gap in r²SCAN of an oxide of Bi is typically within about 10% of the measured edge of absorption."]}, "run_times": {"this_property": ["Our DFT code, r²SCAN single point with Bader charges (22 atoms, 5×5×5 k-mesh): 19 s on 4 vCPUs (Intel Xeon)."]}}